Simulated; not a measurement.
{"formula": "RbCuIn2Br8", "space_group": "R-3", "property": "effective masses", "method": {"name": "r²SCAN+rVV10 without spin–orbit coupling or phonons, as the bare bands' conductivity masses, averaged over each edge's carriers at 300 K", "program": "The DFT code and BoltzTraP2 26.3.1"}, "notes": ["A carrier's mass is the harmonic mean over directions.", "The distance to the next band is the least at one k-point, among the states within 0.1 eV of the edge.", "Spin–orbit coupling on its heavy atoms can change the masses markedly.", "Spin–orbit coupling splits a degenerate valence top, and can make the holes' density-of-states mass lighter.", "Values are capped at 50 mₑ. A heavier mass is only rough, and the interpolation's noise can make it far too light.", "Coordinates of k are in the reciprocal axes of the conventional cell.", "The remaining notes are on the crystal's structure and ground state.", "r²SCAN binds monovalent Cu in halides too weakly against divalent Cu and the metal, by 0.3 to 0.5 eV for each Cu atom in our tests against measurement. So it makes the real CuCl, CuBr and CuI unstable, and halides with less Cu too stable.", "r²SCAN+rVV10 puts Cu's and Ag's filled d levels too high, so such a compound's gap is typically 1 to 2 eV too narrow, and can close."], "caution": "Some of these results are doubtful; see the notes after them.", "structure": {"cell": {"a": 6.736, "c": 28.432}, "sites": [["Rb", "3a", 0, 0, 0], ["Cu", "3b", 0, 0, 0.5], ["In", "6c", 0, 0, 0.2447], ["Br", "6c", 0, 0, 0.3335], ["Br", "18f", -0.0015, 0.3612, 0.2205]], "relaxed_in": "r²SCAN+rVV10", "starting_structure": "a calculated one from the Alexandria database"}, "values": {"electron_mass_mₑ": 0.4, "electron_masses_by_direction_mₑ": {"in the ab plane": 0.35, "along c": 0.53}, "electron_density_of_states_mass_mₑ": 0.39, "effective_density_of_conduction_states_at_300_K_per_cm3": 6.1e+18, "conduction_bottom_at": "Γ", "distance_to_the_next_conduction_band_eV": 0.61, "hole_mass_mₑ": 17, "hole_masses_by_direction_mₑ": {"in the ab plane": 12, "along c": "over 50"}, "hole_density_of_states_mass_mₑ": 17, "effective_density_of_valence_states_at_300_K_per_cm3": 1.8e+21, "valence_top_at": "zone-boundary point k = (0, 0, 1.5)", "distance_to_the_next_valence_band_eV": 0.0}, "ground_state": {"method": "r²SCAN+rVV10", "program": "dft", "energy_above_hull_meV_per_atom": 58, "magnetic_order": "none"}, "notes_on_the_results": {"notes": ["Holes, whose edge lies at the zone-boundary point k = (0, 0, 1.5): 11.9 mₑ in the ab plane and 240 along c, with a harmonic mean of 17.4. Their density-of-states mass, with all bands and valleys, is 17.2 mₑ. Two bands meet at the edge, to within 5 meV.", "The gap of these bands, 1.28 eV, is well under HSE06's with spin–orbit coupling, 2.54, so their edges may be other states than the real ones, or have other shapes.", "A check of the slopes at some points suggests that the interpolation makes the holes about 8% too heavy."], "on_the_method": {"known_error": "We have no test on bands as narrow as its holes', whose masses depend strongly on the functional, and whose real carriers often hop as small polarons."}}, "run_times": {"this_property": ["r²SCAN+rVV10 single point with band energies, 5 runs (12 atoms, 32 k-points): from 9 s (bands at 35 k-points) to 39 s (bands at 320 k-points) on 16 vCPUs (Intel Xeon), summing to 91 s.", "r²SCAN+rVV10 single point with band energies (12 atoms, 32 k-points, bands at 19 k-points): 18 s on 4 vCPUs (Intel Xeon).", "BoltzTraP2, band interpolation and Boltzmann transport (12 atoms, 3 bands, 267 irreducible k-points): 9 s on 4 vCPUs (AMD EPYC).", "Together these used 26 vCPU-minutes."]}}